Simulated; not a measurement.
{"material": "Cu₃Sn with Ag on 3 of 30 Cu sites and Ga on 5 of 10 Sn sites", "family": "alloyed compounds of solder joints and wire bonds", "design": {"compound": "Cu3Sn", "pad_additive": "Ag", "pad_percent": 10, "solder_additive": "Ga", "solder_percent": 50}, "formula": "Cu27Ag3Sn5Ga5", "started_from": "a measured structure of the plain compound (Müller and Lidin, Acta Crystallographica B, 2014; Crystallography Open Database 2310774)", "space_group_of_that_start": "Cmcm", "method": "r²SCAN, at 0 K, with the cell and atoms relaxed and without spin–orbit coupling", "check_against_measurements": {"summary": "For plain compounds the change of volume passed its check against diffraction, where differences between two missed by 1.6 percentage points (root mean square, 106 crystals), or 2.1 for those of Fe and Co (19). So did an additive's effect on it in alloys without Fe or Co, missing by 0.8 in 10 series. The heat was compared with calorimetry on 52 crystals, and on 11 additions, whose effects it missed by 3.7 kJ for each mole of atoms, against a bar of 2.5, and the energy above rivals is unchecked.", "properties": {"change of volume": {"bar": "missed, with an error in an additive's effect of 1.01 percentage points in alloys with Fe or Co, the only ones that missed, against a bar of 1 and 1.7 for predicting no change", "least_change_taken_as_resolved": "2.2 percentage points"}, "heat of reaction": {"bar": "missed, with an error in a change of 11 kJ for each mole of atoms, against a bar of 8 and 27 for predicting no change", "least_change_taken_as_resolved": "11.1 kJ/mol of atoms"}}}, "warnings": "The compound is in the lowest of the ordered structures that were tried, which isn't always the one that is known, and it may form only when hot or under pressure. Most measured compounds of Cu, Ni, Fe and Co give out more heat than is calculated, so a positive heat needn't mean that one doesn't form. The rivals are the elements and a list of binary compounds, calculated in the same way, with no solid solutions or ternary compounds. Phonons aren't tested.", "volume_change_on_forming_from_the_solid_elements_percent": -8.64, "heat_of_formation_kJ_per_mole_of_atoms": -1.77, "energy_above_its_rivals_kJ_per_mole_of_atoms": 4.09, "rivals_lowest_mixture_by_shares_of_the_atoms": {"Cu": 0.269, "Ag": 0.075, "Cu9Ga4": 0.406, "CuSn": 0.25}, "largest_move_of_an_atom_on_relaxing_angstrom": 0.17, "largest_strain_of_the_cells_shape_percent": 0.9, "passes_the_test_of_stability": true, "test_of_stability": "On relaxing, no atom moves by over 0.6 Å and the cell's shape strains by at most 12%. The crystal also lies at most 5 kJ for each mole of atoms above its rivals, or, if the compound without additives already lies above its own rivals, at most 5 kJ more than that.", "volume_cubic_angstrom_per_atom": 13.579, "density_g_per_cm3": 9.115, "structure_before_relaxing": {"cell_angstrom": [[4.2589, 0.0, 0.0], [0.0, 2.7128, 23.4865], [0.0, -2.7128, 23.4865]], "symbols": ["Cu", "Cu", "Cu", "Cu", "Ag", "Ag", "Cu", "Cu", "Ag", "Cu", "Cu", "Cu", "Cu", "Cu", "Cu", "Cu", "Cu", "Cu", "Cu", "Cu", "Cu", "Cu", "Cu", "Cu", "Cu", "Cu", "Cu", "Cu", "Cu", "Cu", "Sn", "Ga", "Ga", "Sn", "Ga", "Ga", "Sn", "Sn", "Ga", "Sn"], "fractional_positions": [[0.0, 0.9691, 0.9691], [0.5, 0.0309, 0.0309], [0.0, 0.8696, 0.8696], [0.5, 0.1304, 0.1304], [0.0, 0.7692, 0.7692], [0.5, 0.2308, 0.2308], [0.0, 0.6692, 0.6692], [0.5, 0.3308, 0.3308], [0.0, 0.5686, 0.5686], [0.5, 0.4314, 0.4314], [0.0, 0.7775, 0.2545], [0.5, 0.2225, 0.7455], [0.5, 0.7455, 0.2225], [0.0, 0.2545, 0.7775], [0.0, 0.1693, 0.6625], [0.5, 0.8307, 0.3375], [0.5, 0.3375, 0.8307], [0.0, 0.6625, 0.1693], [0.0, 0.0683, 0.5631], [0.5, 0.9317, 0.4369], [0.5, 0.4369, 0.9317], [0.0, 0.5631, 0.0683], [0.0, 0.968, 0.464], [0.5, 0.032, 0.536], [0.5, 0.536, 0.032], [0.0, 0.464, 0.968], [0.0, 0.8673, 0.3651], [0.5, 0.1327, 0.6349], [0.5, 0.6349, 0.1327], [0.0, 0.3651, 0.8673], [0.0, 0.4662, 0.4662], [0.5, 0.5338, 0.5338], [0.0, 0.3662, 0.3662], [0.5, 0.6338, 0.6338], [0.0, 0.2661, 0.2661], [0.5, 0.7339, 0.7339], [0.0, 0.1663, 0.1663], [0.5, 0.8337, 0.8337], [0.0, 0.0668, 0.0668], [0.5, 0.9332, 0.9332]]}, "structure_after_relaxing": {"cell_angstrom": [[4.2689, -0.0, 0.0], [0.0, 2.7329, 23.2775], [0.0, -2.7329, 23.2775]], "symbols": ["Cu", "Cu", "Cu", "Cu", "Ag", "Ag", "Cu", "Cu", "Ag", "Cu", "Cu", "Cu", "Cu", "Cu", "Cu", "Cu", "Cu", "Cu", "Cu", "Cu", "Cu", "Cu", "Cu", "Cu", "Cu", "Cu", "Cu", "Cu", "Cu", "Cu", "Sn", "Ga", "Ga", "Sn", "Ga", "Ga", "Sn", "Sn", "Ga", "Sn"], "fractional_positions": [[0.0, 0.96994, 0.96994], [0.5, 0.03316, 0.03316], [0.0, 0.86902, 0.86902], [0.5, 0.13046, 0.13046], [0.0, 0.76823, 0.76823], [0.5, 0.23361, 0.23361], [-0.0, 0.66809, 0.66809], [0.5, 0.3343, 0.3343], [-0.0, 0.56595, 0.56595], [0.5, 0.43076, 0.43076], [0.0, 0.78159, 0.25266], [0.5, 0.22124, 0.75033], [0.5, 0.75033, 0.22124], [0.0, 0.25266, 0.78159], [0.0, 0.17475, 0.65407], [0.5, 0.85089, 0.31243], [0.5, 0.31243, 0.85089], [-0.0, 0.65407, 0.17475], [0.0, 0.08494, 0.55098], [0.5, 0.92081, 0.44718], [0.5, 0.44718, 0.92081], [-0.0, 0.55098, 0.08494], [0.0, 0.95106, 0.48202], [0.5, 0.05237, 0.51802], [0.5, 0.51802, 0.05237], [-0.0, 0.48202, 0.95106], [-0.0, 0.88034, 0.34858], [0.5, 0.14502, 0.62073], [0.5, 0.62073, 0.14502], [0.0, 0.34858, 0.88034], [0.0, 0.46693, 0.46693], [0.5, 0.53136, 0.53136], [0.0, 0.36685, 0.36685], [0.5, 0.63086, 0.63086], [0.0, 0.26957, 0.26957], [0.5, 0.73199, 0.73199], [-0.0, 0.1675, 0.1675], [0.5, 0.83324, 0.83324], [-0.0, 0.06566, 0.06566], [0.5, 0.93249, 0.93249]]}, "additives_sites": "One ordered arrangement, the lowest that the learned potential PET-MAD found on relaxing candidates. It also gave the starting volume.", "run_times": ["search of arrangements with the learned potential PET-MAD (40 atoms): 232 s on 16 vCPUs (Intel Xeon).", "r²SCAN relaxation of the cell, 2 runs (40 atoms): 791 to 4,715 s each on 16 vCPUs (AMD EPYC, Intel Xeon).", "r²SCAN bands in the DFT code (40 atoms): 257 s on 16 vCPUs (Intel Xeon)."]}